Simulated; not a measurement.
{"formula": "C12H8Ca2O6", "space_group": "P2_1/c", "property": "Bader charges", "method": {"name": "r²SCAN+rVV10, with Bader's analysis of the density", "program": "our DFT code", "known_error": "In our tests on over 100 crystals, our DFT code's and VASP's mean charges of an element differed by 0.01 e in the median, and by about 0.3 e at most, in perchlorates, where our DFT code's match a calculation with all the electrons."}, "notes": ["Sites are numbered by element in the order of the structure's list, and are given only where an element's atoms differ by 0.05 e or more.", "A Bader charge is not an oxidation state: in a salt it's usually smaller, and in an alloy it also counts how the atoms share the space.", "Our own script averages the atoms' charges, and gives any maximum of the density on a bond between two like atoms of a non-metal or metalloid to those atoms.", "The remaining notes are on the crystal's structure and ground state.", "The gap in r²SCAN+rVV10 is typically 20 to 30% too narrow, by our tests."], "values": {"mean_charges_e": {"Ca": 1.63, "H": 0.19, "C": 0.26, "O": -1.32}, "charges_of_unlike_sites_e": {"H1": 0.55, "H2": 0.06, "H3": 0.09, "H4": 0.07, "C1": 1.71, "C2": -0.02, "C3": -0.04, "C4": -0.04, "C5": -0.04, "C6": -0.02}, "mean_basin_volumes_Å3": {"Ca": 11.6, "H": 5.5, "C": 9.9, "O": 15.0}}, "structure": {"cell": {"a": 12.527, "b": 7.66, "c": 5.79, "beta": 95.12}, "sites": [["Ca", "4e", 0.0484, 0.1211, 0.2795], ["H", "4e", 0.1203, 0.725, 0.9843], ["H", "4e", 0.2465, 0.5963, 0.7153], ["H", "4e", 0.3733, 0.1429, 0.6287], ["H", "4e", 0.4294, 0.6559, 0.892], ["C", "4e", 0.1894, 0.0717, 0.8084], ["C", "4e", 0.2998, 0.0264, 0.9089], ["C", "4e", 0.3156, 0.5589, 0.6261], ["C", "4e", 0.3866, 0.0757, 0.7937], ["C", "4e", 0.4172, 0.5917, 0.7247], ["C", "4e", 0.4921, 0.0423, 0.8896], ["O", "4e", 0.0582, 0.6626, 0.9184], ["O", "4e", 0.1106, 0.027, 0.9192], ["O", "4e", 0.1784, 0.1581, 0.6227]], "relaxed_in": "r²SCAN+rVV10", "starting_structure": "a measured one from the Crystallography Open Database"}, "ground_state": {"method": "r²SCAN+rVV10", "program": "our DFT code", "energy_above_hull_meV_per_atom": 125, "magnetic_order": "none"}, "run_times": {"this_property": ["Our DFT code, r²SCAN+rVV10 single point with Bader charges (56 atoms, 72 k-points): 20 s on 16 vCPUs (AMD EPYC)."]}}